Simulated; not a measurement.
{"formula": "ZrNiPdSn", "space_group": "F-43m", "property": "band gap", "method": {"name": "HSE06, without phonons or spin–orbit coupling", "program": "dft", "known_error": "In our tests HSE06 closed several narrow gaps, of up to 0.3 eV, and an optical one of 0.75 eV. A zero can also be false where the real crystal has a lower symmetry."}, "structure": {"cell": {"a": 6.445}, "sites": [["Zr", "4a", 0, 0, 0], ["Ni", "4c", 0.25, 0.25, 0.25], ["Pd", "4d", 0.75, 0.75, 0.75], ["Sn", "4b", 0.5, 0.5, 0.5]], "relaxed_in": "r²SCAN", "starting_structure": "a calculated one from the Alexandria database"}, "values": {"band_gap_eV": 0.0, "band_gap_with_spin_orbit_eV": null}, "ground_state": {"method": "r²SCAN", "program": "dft", "energy_above_hull_meV_per_atom": 118, "band_gap_eV": 0.0, "band_gap_with_spin_orbit_eV": 0.0, "magnetic_order": "none"}, "notes_on_the_results": {"notes": ["HSE06 with spin–orbit coupling wasn't run, since so plain a metal would have no gap with it either."]}, "run_times": {"this_property": ["HSE06 single point with band energies (4 atoms, 6×6×6 k-mesh, bands at 3 k-points): 10 s on 16 vCPUs (AMD EPYC)."]}}